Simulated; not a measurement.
{"formula": "C17H15N7O", "space_group": "P-1", "property": "orbital make-up of the electronic states", "method": {"name": "r²SCAN+rVV10, with Löwdin's projections of the states", "program": "our DFT code", "known_error": "In our tests on 61 crystals, our DFT code and VASP agreed within 0.05 eV on a centre and 1 point on a share nine times in ten, but another choice of orbitals often changes a share by 10 to 60% of itself, and typically moves a centre by 0.1 eV, or by 0.3 for an early metal's d and 0.7 for a metal's p."}, "notes": ["Our DFT code projects the states on free atoms' orbitals, made orthogonal by Löwdin's method, and our own script averages over energy, so counts and shares are approximate.", "A shell's centre is the mean energy of the middle 80% of its filled states, over all its element's atoms, and its marks are the means around their 10% and 90% points. Its count includes its share of the bonds, so a formally empty shell has one too.", "Energies are from the valence-band top, and states are counted down to −12 eV. A shell may have gaps between its marks, so its centre is a mean and needn't be a level. Weight in a distant band can pull a mark far out, and the centre too.", "The shares of the highest filled and the lowest empty state are means over any states that are degenerate with them. Those within 0.3 eV can differ, since a flatter band nearby can outweigh that state.", "The rest of the states lies in shells that aren't named, such as most elements' outer s, or in no orbital, as between the atoms.", "The remaining notes are on the crystal's structure and ground state.", "In a crystal of molecules, the gap in r²SCAN+rVV10 was typically 35 to 45% narrower than by G₀W₀ in our tests."], "caution": "Some of these results are doubtful; see the notes after them.", "values": {"filled_shells": {"C 2p": {"electrons_per_atom": 2.7, "centre_eV": -5.0, "lower_mark_eV": -9.4, "upper_mark_eV": -1.2}, "H 1s": {"electrons_per_atom": 0.7, "centre_eV": -6.09, "lower_mark_eV": -10.0, "upper_mark_eV": -2.9}, "O 2p": {"electrons_per_atom": 4.7, "centre_eV": -3.04, "lower_mark_eV": -6.5, "upper_mark_eV": -0.8}, "N 2p": {"electrons_per_atom": 3.4, "centre_eV": -4.13, "lower_mark_eV": -9.4, "upper_mark_eV": -0.8}}, "shares_within_0.3_eV_of_the_valence_band_top_percent": {"C 2p": 59, "N 2p": 37, "O 2p": 4, "the rest": 1}, "shares_within_0.3_eV_of_the_conduction_band_bottom_percent": {"C 2p": 58, "N 2p": 32, "O 2p": 6, "the rest": 3}, "shares_of_the_highest_filled_state_percent": {"C 2p": 52, "N 2p": 43, "O 2p": 4, "the rest": 1}, "shares_of_the_lowest_empty_state_percent": {"C 2p": 62, "N 2p": 29, "O 2p": 5, "the rest": 4}}, "structure": {"cell": {"a": 5.326, "b": 10.581, "c": 14.37, "alpha": 112.49, "beta": 95.72, "gamma": 92.51}, "sites": [["C", "2i", -0.0195, 0.1769, 0.0619], ["C", "2i", 0.0111, 0.2857, 0.4876], ["C", "2i", 0.0369, 0.3343, 0.4058], ["C", "2i", 0.0476, 0.0217, 0.7739], ["C", "2i", 0.0683, 0.1826, 0.5943], ["C", "2i", 0.1414, 0.1009, 0.6526], ["C", "2i", 0.1744, 0.2033, 0.5165], ["C", "2i", 0.1999, 0.4581, 0.8518], ["C", "2i", 0.22, 0.3919, 0.9182], ["C", "2i", 0.2235, 0.2262, 0.123], ["C", "2i", 0.2561, 0.9453, 0.7622], ["C", "2i", 0.3581, 0.0294, 0.637], ["C", "2i", 0.3658, 0.4996, 0.7077], ["C", "2i", 0.3782, 0.439, 0.7834], ["C", "2i", 0.4137, 0.949, 0.6917], ["C", "2i", 0.4143, 0.7039, 0.1543], ["C", "2i", 0.4172, 0.3095, 0.9158], ["H", "2i", 0.0786, 0.977, 0.1708], ["H", "2i", 0.0472, 0.5213, 0.8491], ["H", "2i", 0.0814, 0.4023, 0.9705], ["H", "2i", 0.2048, 0.2508, 0.2032], ["H", "2i", 0.2469, 0.7225, 0.3314], ["H", "2i", 0.2925, 0.8844, 0.8071], ["H", "2i", 0.2612, 0.7697, 0.1609], ["H", "2i", 0.3318, 0.6123, 0.5868], ["H", "2i", 0.3439, 0.1655, 0.4848], ["H", "2i", 0.2973, 0.3199, 0.1164], ["H", "2i", 0.3562, 0.1481, 0.0959], ["H", "2i", 0.4813, 0.0384, 0.5839], ["H", "2i", 0.4426, 0.2541, 0.965], ["H", "2i", 0.4237, 0.1108, 0.3206], ["H", "2i", 0.5215, 0.4847, 0.6613], ["O", "2i", 0.233, 0.326, 0.366], ["N", "2i", 0.0119, 0.9032, 0.28], ["N", "2i", 0.1418, 0.7467, 0.392], ["N", "2i", 0.1737, 0.6128, 0.6218], ["N", "2i", 0.1737, 0.5639, 0.6958], ["N", "2i", 0.18, 0.6832, 0.4557], ["N", "2i", 0.2139, 0.8639, 0.9869], ["N", "2i", 0.4311, 0.6414, 0.2193]], "relaxed_in": "r²SCAN+rVV10", "starting_structure": "a measured one from the Crystallography Open Database"}, "ground_state": {"method": "r²SCAN+rVV10", "program": "our DFT code", "energy_above_hull_meV_per_atom": 245, "magnetic_order": "none"}, "notes_on_the_results": {"notes": ["What a shell has below the lowest energy that is counted, as in the 2s bands of N, O and F, is left out, so its count can be short. That limit may run through a band here, so the marks and centres of H 1s may depend on it.", "The remaining notes are on the crystal's structure and ground state.", "Its volume ends 7% smaller than in the measured structure from which it began. The calculation leaves out thermal and zero-point expansion."]}, "run_times": {"this_property": ["Our DFT code, r²SCAN+rVV10 single point with density of states (80 atoms, 45 k-points, 330-point k-mesh for the density of states): 8.4 min on 16 vCPUs (Intel Xeon)."]}}